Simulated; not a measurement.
{"formula": "Y4MgAu", "space_group": "F-43m", "property": "magnetic ground state among collinear orders", "method": {"name": "r²SCAN", "program": "dft", "known_error": "On metals with no moment on V to Ni or in an f shell in our tests, it told rightly whether a magnet has a net moment or is an antiferromagnet in 4 of 7, gave moments to 7 of 18 that have no magnetic order, and made weak magnets' moments several times too large. Its competing phases and elements may have used any of our builds. Put on one zero, their energies agreed within 0.13 meV per atom in nine of ten, but about one magnetic run in fifty ended in another state."}, "notes": ["The moments are spins alone, and a site's is that within a sphere whose radius is about 0.4 of its atom's shortest bond.", "A label such as Y1 counts that element's sites, in the structure's order.", "The values with spin–orbit coupling rest on a further run, with no atom moved and the spins started along c. All the others leave it out.", "The polarisation is averaged over about 0.1 eV."], "caution": "Some of these results are doubtful; see the notes after them.", "structure": {"cell": {"a": 14.021}, "sites": [["Y", "16e", 0.1026, 0.1026, 0.1026], ["Y", "24f", 0.3157, 0, 0], ["Y", "24g", 0.5611, 0.25, 0.25], ["Mg", "16e", 0.3294, 0.3294, 0.3294], ["Au", "16e", 0.894, 0.894, 0.894]], "relaxed_in": "r²SCAN", "starting_structure": "a calculated one from the Alexandria database"}, "values": {"magnetic_order": "ferromagnetic", "kind_of_order_is_decided_in_this_method": false, "net_moment_μB_per_formula_unit": 0.37, "magnetisation_T": 0.025, "site_moments_μB": {"Y1": 0.04, "Y3": 0.04, "Mg": 0.04}, "spin_polarisation_at_fermi_level_percent": 1, "with_spin_orbit": {"net_spin_moment_μB_per_formula_unit": 0.46}, "without_it_on_the_same_k_points": {"net_spin_moment_μB_per_formula_unit": 0.3}, "list_of_orders": [{"order": "parallel spins", "energy_meV_per_magnetic_atom": 0}, {"order": "no moments", "energy_meV_per_magnetic_atom": 4.8}]}, "ground_state": {"method": "r²SCAN", "program": "dft", "energy_above_hull_meV_per_atom": 11}, "notes_on_the_results": {"notes": ["By their coarse meshes of k-points, the list's energies can be several meV off.", "The magnetic order is undecided, since the lowest states are too close to rank with confidence. One of them has no moments, and the values are for another. DFT often gives a metal weak moments that the real one lacks, so this one's may not be real.", "This is the lowest state found from eight collinear starts. The list's distances and energies, per magnetic atom, are from rougher runs with fewer k-points, on the structure relaxed from parallel spins. With the full k-points, and relaxed only where that promised a gain, the best other state lies 3.8 meV per magnetic atom higher. Most of the moment lies outside the spheres of the atoms that count as magnetic, so these energies aren't couplings between those atoms' spins. The atoms that count as magnetic here are 5/8 of the Y.", "It isn't a half-metal: the majority spin has a gap of 0.10 eV, but the Fermi level lies 0.08 eV below it."]}}